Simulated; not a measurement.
{"formula": "RuZn6", "space_group": "Fm-3m", "property": "relaxed structure and formation energy", "method": {"name": "r²SCAN", "program": "dft", "known_error": "On alloys and other crystals with few anions or none in our tests, it missed measured formation enthalpies by 0.05 eV per atom and volumes by 1.5% on average. Its competing phases and elements may have used any of our builds. Put on one zero, their energies agreed within 0.13 meV per atom in nine of ten, but about one magnetic run in fifty ended in another state."}, "notes": ["A learned potential took the relaxation's first steps, and DFT finished it. No distortion of lower symmetry was looked for, except any that an order of spins or orbitals brings, so the crystal may be unstable against one.", "The hull is built from a list of measured and predicted phases of these elements, in the same method. Most of those were relaxed by a learned potential and then loosely by DFT, which in a few left the potential's cell as it was.", "In our tests the cohesive energies of 22 transition metals missed by 0.4 eV per atom on average, and a compound carries its elements' errors in proportion.", "The states at the Fermi level are averaged over about 0.1 eV.", "The formation energy is relative to hcp Ru and hcp Zn.", "Our list of phases has no other structure of this formula, so none was compared."], "values": {"formation_energy_eV_per_atom": -0.161, "energy_above_hull_meV_per_atom": 0, "cohesive_energy_eV_per_atom": 2.32, "band_gap_eV": 0.0, "states_at_fermi_level_per_eV_per_atom": 0.41, "unenhanced_sommerfeld_coefficient_mJ_per_K2_per_mol_of_atoms": 0.97, "density_g_per_cm3": 7.86, "volume_Å3_per_atom": 14.88, "magnetic_order": "none", "dimensions_of_bonding": 3, "is_polar": false, "nearest_neighbours_Å": {"Ru–Zn": 2.64, "Zn–Zn": 2.64}, "neighbours": {"Ru": "12 Zn at 2.64 Å [cuboctahedron]", "Zn": "8 Zn at 2.64 Å and 2 Ru at 2.64 Å"}, "lowest_mixture_of_other_formulas": [{"formula": "RuZn13", "space_group": "C2/m", "share_of_atoms": 0.6, "formation_energy_eV_per_atom": -0.094, "structure_is_by_analogy": true}, {"formula": "RuZn3", "space_group": "I4/mmm", "share_of_atoms": 0.4, "formation_energy_eV_per_atom": -0.175, "structure_is_from": "the Materials Project"}], "energy_above_that_mixture_meV_per_atom": -35}, "structure": {"cell": {"a": 7.469}, "sites": [["Ru", "4a", 0, 0, 0], ["Zn", "24d", 0, 0.25, 0.25]], "relaxed_in": "r²SCAN", "before_relaxation": {"source": "a calculated one, made by putting other elements into a structure from the Materials Project or the Crystallography Open Database and relaxing it with the learned potential PET-OMat", "space_group": "Fm-3m", "cell": {"a": 7.561}, "sites": [["Ru", "4a", 0, 0, 0], ["Zn", "24d", 0, 0.25, 0.25]]}}, "notes_on_the_results": {"notes": ["The relaxed crystal is itself among the listed phases, one from OQMD.", "No lower state came from starting with parallel or opposed spins."]}, "run_times": {"relaxation_and_ground_state": ["r²SCAN single point, 9 runs: from 6 s (7 atoms, 7×7×7 k-mesh, light settings) to 16 s (14 atoms, 216 k-points, spin-polarised, light settings) on 4 vCPUs (AMD EPYC), summing to 73 s.", "r²SCAN single point (14 atoms, 256 k-points, spin-polarised, light settings): 5 s on 16 vCPUs (AMD EPYC).", "r²SCAN relaxation (7 atoms, 7×7×7 k-mesh, 2 steps): 6 s on 4 vCPUs (AMD EPYC).", "r²SCAN single point with band energies (7 atoms, 432 k-points, bands at 83 k-points): 10 s on 4 vCPUs (AMD EPYC).", "Together these used 7.3 vCPU-minutes."]}}